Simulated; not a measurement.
{"formula": "Sr3Fe3SbSi2O14", "space_group": "P321", "property": "Mössbauer parameters", "of": {"nucleus": "121Sb"}, "method": {"name": "r²SCAN", "program": "dft", "known_error": "In our tests its isomer shifts missed 16 measured ones by 0.5 mm/s on average, and its quadrupole couplings missed 83 measured ones of various elements, three of them Sb's, by 10% in the median."}, "notes": ["The hyperfine field rests on the calculated magnetic order, leaves out its orbital and dipolar parts, and isn't given as a value. At Sb in Pd₂MnSb it was 15% too large (Phys. Rev. C 13, OSTI 7362589).", "The isomer shift is against InSb, from the density at the nucleus by a straight line that is fitted to measured shifts. In our tests that line put InSb itself at +0.47 mm/s, and not at zero. How well it ranks similar crystals hasn't been tested.", "Spin–orbit coupling is left out, which can move the gradients at and beside Sb. In our tests it moved some heavy elements' by next to nothing, and Bi's in Bi₂Se₃ by over half.", "The gradients are those of the magnetic state, whose order, uneven filling of the orbitals or slight distortion can give a site a gradient or an asymmetry that the structure's symmetry forbids.", "The remaining notes are on the crystal's structure and ground state.", "In our tests on oxides, the gap in r²SCAN with a U missed measured ones by 0.5 eV on average, and was about as often too wide as too narrow.", "r²SCAN+U can choose the wrong magnetic order, or give one to a crystal that really has none."], "caution": "The crystal's structure or ground state is in some doubt; see the notes after the results.", "structure": {"cell": {"a": 8.329, "c": 5.166}, "sites": [["Sr", "3e", 0.4323, 0, 0], ["Fe", "3f", 0.7515, 0, 0.5], ["Sb", "1a", 0, 0, 0], ["Si", "2d", "1/3", "2/3", 0.4627], ["O", "2d", "1/3", "2/3", 0.7726], ["O", "6g", 0.0888, 0.2201, 0.7731], ["O", "6g", 0.1679, 0.6932, 0.3315]], "relaxed_in": "r²SCAN+U (U = 2.5 eV on Fe)", "starting_structure": "a calculated one from the Materials Cloud three-dimensional crystals database, as copied in the data set Massive Atomic Diversity"}, "values": {"sites": {"Sb": {"isomer_shift_mm_per_s": 8.1, "quadrupole_coupling_mm_per_s": 1.26, "Vzz_1e21_V_per_m2": -2.88, "asymmetry": 0.07, "Vzz_axis": "along c", "contact_hyperfine_field_T": null}}}, "ground_state": {"method": "r²SCAN+U", "program": "dft", "energy_above_hull_meV_per_atom": 0, "magnetic_order": "ferrimagnetic", "kind_of_order_is_decided_in_this_method": false}, "notes_on_the_results": {"notes": ["The parameters are for atoms at rest. They are calculated without the U, on the structure and in the magnetic order that r²SCAN+U gave. The coupling is eQVzz, for a tabulated quadrupole moment Q of −543 mb (Stone, IAEA, INDC(NDS)-0833, 2021).", "At Sb the calculation gives a contact hyperfine field of +8.9 T, counted as positive along the crystal's net spin moment.", "By Löwdin's projections, Sb's valence shell holds 0.97 s and 1.78 p electrons, of which the p orbital along the axis of Vzz holds 0.62 electrons, and the two across it 0.58 each on average. These counts move charge from anions to cations, so they compare only between sites with like neighbours, and to about 0.03 electron. So small an imbalance says little about the gradient. In a few test crystals an s electron was worth about −19 mm/s of shift, and a p electron +1.", "The remaining notes are on the crystal's structure and ground state.", "The magnetic order is undecided, since most of the net moment is that of Fe spins, alone or in chains or layers, on which the other spins' couplings largely cancel, and no order was obtained that differs only in that these alternate.", "A non-collinear magnetic order, of which none was calculated, is likely to be lower."]}, "run_times": {"this_property": ["r²SCAN single point (23 atoms, 36 k-points, spin-polarised): 97 s on 4 vCPUs (Intel Xeon).", "r²SCAN single point, 2 runs (23 atoms, 175 k-points, spin-polarised): 92 to 95 s each on 16 vCPUs (Intel Xeon).", "r²SCAN single point with electric field gradients (23 atoms, 175 k-points, spin-polarised): 76 s on 16 vCPUs (Intel Xeon).", "Together these used 77 vCPU-minutes."]}}